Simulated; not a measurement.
{"formula": "VBr3", "space_group": "C2/c", "property": "altermagnetism and spin splitting", "method": {"name": "r²SCAN+U+rVV10 (U = 1 eV on V)", "program": "dft", "known_error": "Its classing of a given order agreed with a second analysis for all 137 antiferromagnets in our tests, so it is as sure as the calculated order and structure."}, "notes": ["The remaining notes are on the crystal's structure and ground state.", "In our tests on five chlorides and bromides, the gap in r²SCAN with a U was up to 1.5 eV too narrow.", "r²SCAN+U+rVV10 can choose the wrong magnetic order, or give one to a crystal that really has none.", "With a U, an order of the d orbitals can distort a crystal far more than it really does."], "caution": "The crystal's structure or ground state is in some doubt; see the notes after the results.", "structure": {"cell": {"a": 11.264, "b": 6.489, "c": 6.193, "beta": 90.92}, "sites": [["V", "4a", 0, 0, 0], ["Br", "4e", 0, 0.31, 0.25], ["Br", "8f", 0.155, 0.1555, 0.7453]], "relaxed_in": "r²SCAN+U+rVV10 (U = 1 eV on V)", "starting_structure": "a calculated one from the Alexandria database"}, "values": {"is_altermagnet": false, "largest_spin_moment_within_a_sphere_μB": 1.79}, "ground_state": {"method": "r²SCAN+U+rVV10", "program": "dft", "energy_above_hull_meV_per_atom": 30, "magnetic_order": "antiferromagnetic"}, "notes_on_the_results": {"notes": ["In the calculated order, spins are opposed in all of the V–V pairs at 3.10 Å. The real crystal's pattern can be another.", "It isn't an altermagnet, since a translation takes one spin's atoms to the other's, which makes the two spins' bands the same at every k-point. None of the orders that were searched is one.", "The remaining notes are on the crystal's structure and ground state.", "The crystal's relaxation began in space group P6_3/mcm with 8 atoms in the primitive cell, and didn't keep that symmetry.", "The crystal lies 30 meV per atom above another structure of this formula, one built by analogy with a form of CrBr₃, in space group P-1."]}}